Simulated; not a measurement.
{"formula": "TlMnRhSe3", "space_group": "Cmcm", "property": "orbital make-up of the electronic states", "method": {"name": "r²SCAN, with Löwdin's projections of the states", "program": "our DFT code", "known_error": "In our tests on 61 crystals, our DFT code and VASP agreed within 0.05 eV on a centre and 1 point on a share nine times in ten, but another choice of orbitals often changes a share by 10 to 60% of itself, and typically moves a centre by 0.1 eV, or by 0.3 for an early metal's d and 0.7 for a metal's p."}, "notes": ["Our DFT code projects the states on free atoms' orbitals, made orthogonal by Löwdin's method, and our own script averages over energy, so counts and shares are approximate.", "A shell's centre is the mean energy of the middle 80% of its filled states, over all its element's atoms, and its marks are the means around their 10% and 90% points. Its count includes its share of the bonds, so a formally empty shell has one too.", "Energies are from the valence-band top, and states are counted down to −12 eV, or −17 for Tl 6s, Tl 6p and Se 4p. A shell may have gaps between its marks, so its centre is a mean and needn't be a level. Weight in a distant band can pull a mark far out, and the centre too.", "The shares of the highest filled and the lowest empty state are means over any states that are degenerate with them. Those within 0.3 eV can differ, since a flatter band nearby can outweigh that state.", "The rest of the states lies in shells that aren't named, such as most elements' outer s, or in no orbital, as between the atoms. Most metals' empty p shells aren't projected on, so their neighbours' counts and shares take in part of that weight.", "These states are calculated without spin–orbit coupling, which would split Se 4p and Tl 6p.", "The remaining notes are on the crystal's structure and ground state.", "r²SCAN can choose the wrong magnetic order, or give one to a crystal that really has none."], "caution": "The crystal's structure or ground state is in some doubt; see the notes after the results.", "values": {"filled_shells": {"Tl 6s": {"electrons_per_atom": 1.9, "centre_eV": -5.14, "lower_mark_eV": -6.7, "upper_mark_eV": -2.0}, "Tl 6p": {"electrons_per_atom": 1.0, "centre_eV": null, "lower_mark_eV": null, "upper_mark_eV": -0.9}, "Mn 3d": {"electrons_per_atom": 5.4, "centre_eV": -2.78, "lower_mark_eV": -4.4, "upper_mark_eV": -0.8}, "Rh 4d": {"electrons_per_atom": 8.0, "centre_eV": -2.47, "lower_mark_eV": -4.6, "upper_mark_eV": -0.8}, "Se 4p": {"electrons_per_atom": 4.5, "centre_eV": -3.24, "lower_mark_eV": -5.5, "upper_mark_eV": -0.8}}, "shares_within_0.3_eV_of_the_valence_band_top_percent": {"Se 4p": 51, "Rh 4d": 24, "Mn 3d": 17, "Tl 6p": 4, "Tl 6s": 2, "the rest": 2}, "shares_within_0.3_eV_of_the_conduction_band_bottom_percent": {"Rh 4d": 37, "Se 4p": 34, "Mn 3d": 13, "Tl 6p": 8, "Tl 6s": 2, "the rest": 7}, "shares_of_the_highest_filled_state_percent": {"Se 4p": 62, "Mn 3d": 18, "Rh 4d": 17, "Tl 6p": 2, "the rest": 1}, "shares_of_the_lowest_empty_state_percent": {"Rh 4d": 45, "Se 4p": 20, "Mn 3d": 13, "Tl 6p": 13, "the rest": 8}}, "structure": {"cell": {"a": 3.851, "b": 14.52, "c": 9.814}, "sites": [["Tl", "4c", 0, 0.2434, 0.25], ["Mn", "4c", 0, 0.5351, 0.25], ["Rh", "4a", 0, 0, 0], ["Se", "4c", 0, 0.9319, 0.25], ["Se", "8f", 0, 0.3845, 0.5314]], "relaxed_in": "r²SCAN", "starting_structure": "a calculated one from the Open Quantum Materials Database"}, "ground_state": {"method": "r²SCAN", "program": "our DFT code", "energy_above_hull_meV_per_atom": 77, "magnetic_order": "antiferromagnetic"}, "notes_on_the_results": {"notes": ["Part of Tl 6p lies far down, among the s bands, which pull its lower mark down to −13.5 eV, and can pull its centre too, which comes out at −4.81 eV, so neither is given as a value.", "The remaining notes are on the crystal's structure and ground state.", "In its magnetic order, a distortion shifts atoms by up to 0.01 Å, which is averaged out in the structure that is given.", "The ground state's band edges weren't searched for again with spin–orbit coupling, so its gap with that may be too wide.", "Calculated moments can open a gap as narrow as this crystal's in one that is really a metal, as r²SCAN's do in TaSe₂, though a real gap may also be wider."]}, "run_times": {"this_property": ["Our DFT code, r²SCAN single point with density of states (24 atoms, 100 k-points, 384-point k-mesh for the density of states, spin-polarised): 6.0 min on 16 vCPUs (Intel Xeon)."]}}